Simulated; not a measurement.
{"formula": "MgGaAlO4", "space_group": "P4_122", "property": "Pockels effect", "method": {"name": "r²SCAN perturbation theory for χ⁽²⁾, the Raman tensors, the Born charges and the vibrations at Γ, in a clamped cell at 0 K and at low optical frequency", "program": "The DFT code, with our own scripts for combining those by Veithen, Gonze and Ghosez's formula", "known_error": "In our tests on ten bulk crystals with gaps over 1.5 eV in r²SCAN, a main entry was typically 16% from the measured one and 0.6 to 1.3 times it, but three or four times off against films of AlN and GaN, and other entries were rougher."}, "notes": ["r is in Voigt's notation, with x, y and z along a, b and c. Symmetry gives the entries that aren't listed, and all change sign in the inverted crystal.", "Each largest value is over all polarisations of the light and directions of the field. The field's sense, which isn't given, is the one that makes r positive, and its parts' signs follow that.", "A field E changes the refractive index n by −n³rE/2.", "The remaining notes are on the crystal's structure and ground state.", "The gap in r²SCAN is typically 20 to 30% too narrow, by our tests."], "values": {"largest_r_pm_per_V": 0.0, "largest_n3r_pm_per_V": 0.02, "largest_n3r_over_the_permittivity_along_the_field_pm_per_V": 0.0, "of_the_largest_r": {"light_polarised": "at θ = 45° from z, at any φ", "field": "at θ = 90° from z and at the light's φ plus 90°", "electrons_part_pm_per_V": 0.0, "ions_part_pm_per_V": 0.0, "clamped_permittivity_along_the_field": 8.55, "vibrations_that_give_most": [{"frequency_cm-1": 633, "part_pm_per_V": -0.17, "kinetic_energy": "82% on O and 13% on Al"}, {"frequency_cm-1": 585, "part_pm_per_V": 0.09, "kinetic_energy": "65% on O, 18% on Al and 14% on Mg"}, {"frequency_cm-1": 644, "part_pm_per_V": 0.07, "kinetic_energy": "89% on O"}]}, "r_pm_per_V": {"r41": 0.0}, "electrons_parts_pm_per_V": {"r41": 0.0}, "ions_parts_pm_per_V": {"r41": 0.0}, "refractive_indices_for_light_polarised": {"across c": 1.799, "along c": 1.798}}, "structure": {"cell": {"a": 5.769, "c": 8.107}, "sites": [["Mg", "4a", 0, 0.2483, 0], ["Ga", "4c", 0.254, 0.254, 0.375], ["Al", "4b", 0.5, 0.2478, 0], ["O", "8d", 0.0183, 0.2653, 0.7474], ["O", "8d", 0.2648, 0.4854, 0.985]], "relaxed_in": "r²SCAN", "starting_structure": "a calculated one from the Open Quantum Materials Database"}, "ground_state": {"method": "r²SCAN", "program": "dft", "energy_above_hull_meV_per_atom": 0, "magnetic_order": "none"}, "notes_on_the_results": {"notes": ["The electrons' response keeps r²SCAN's own gap, which is about 4.5 eV on its k-mesh, though a mesh can miss the band edges. The cell is clamped, as above its acoustic resonances, so the part that a piezoelectric strain adds is left out.", "The product n³r is largest for about the same light and field as r.", "The ratio of n³r to the clamped permittivity along the field is largest for about the same light and field as r."]}, "run_times": {"this_property": ["r²SCAN DFPT Raman tensors and χ⁽²⁾ with their ground state (28 atoms, 18 k-points, 48-point k-mesh for the density and further k-points of its own for the field's response): 81 s on 16 vCPUs (AMD EPYC).", "r²SCAN DFPT Γ-point phonons, permittivity and Born charges with their ground state (28 atoms, 36 k-points, further k-points of its own for the field's response): 7 s on one H100 GPU.", "Together these used 22 vCPU-minutes and 7 s of an H100."]}}